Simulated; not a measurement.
{"formula": "CdGa2S4", "space_group": "I-4", "property": "relaxed structure and ground state", "method": {"name": "PBE0", "program": "dft", "in_general": "The crystal is relaxed with density functional theory in a plane-wave PAW code, using PBE0, a hybrid functional with a quarter of exact exchange, with spin. DFT starts from a learned potential's guess (PET-MAD or PET-OMat) where that lies near the starting structure, and from the starting structure too where the guess goes far. A few collinear magnetic orders are tried wherever a moment survives, and the relaxation keeps the starting symmetry unless such an order lowers it. All this is at 0 K, for perfectly ordered crystals, without zero-point energy, spin–orbit coupling, a Hubbard U or long-range dispersion forces. Here r²SCAN relaxes each crystal first and searches its magnetic orders. PBE0 then relaxes it again on a coarser k-mesh, and its energy is corrected to the usual mesh by the change that r²SCAN shows between the two. In HSE06, where we tested it, that leaves an error of about 2 meV per atom in an insulator, and up to 20 in a metal. Where both functionals give a crystal no moments and a gap of over 0.15 eV, and r²SCAN shows that the coarser mesh displaces its structure, that is corrected in the same way."}, "values": {"volume_Å3_per_atom": 23.01, "density_g_per_cm3": 3.92, "formation_energy_eV_per_atom": -0.83, "band_gap_eV": 3.95, "least_direct_gap_eV": 3.95, "magnetic_order": "none"}, "structure": {"cell": {"a": 5.604, "c": 10.258}, "sites": [["Cd", "2a", 0, 0, 0], ["Ga", "2b", 0, 0, 0.5], ["Ga", "2c", 0, 0.5, 0.25], ["S", "8g", 0.2349, 0.226, 0.6344]], "relaxed_in": "PBE0", "starting_structure": "a measured one from the Crystallography Open Database", "before_relaxation": {"space_group": "I-4", "cell": {"a": 5.576, "c": 10.074}, "sites": [["Cd", "2a", 0, 0, 0], ["Ga", "2b", 0, 0, 0.5], ["Ga", "2c", 0, 0.5, 0.25], ["S", "8g", 0.23, 0.24, 0.64]]}}, "measured": ["Measured at an unlisted temperature: a = 5.576 Å and c = 10.074 Å (Hahn et al., Zeitschrift für anorganische und allgemeine Chemie 279, 241, 1955; COD 1537372). The relaxed volume is 2.9% larger. In the measured cell, the relaxed fractional coordinates put every atom within 0.10 Å of its measured place."], "notes_on_the_results": {"notes": ["Relaxed CdGa₂S₄: space group I-4, 7 atoms in the primitive cell, 23.01 Å³ per atom, 3.92 g/cm³", "Neighbours: Cd has 4 S at 2.54 Å [CdS₄ tetrahedron, angles 107 to 114°]. Ga1 has 4 S at 2.29 Å [GaS₄ tetrahedron]. Ga2 has 4 S at 2.28 Å [GaS₄ tetrahedron, angles 106 to 117°]. S has 2 Ga at 2.28 and 2.29 Å (112° apart) and 1 Cd at 2.54 Å. The shortest Cd–Ga distance is 3.80 Å and Ga–Ga 3.80 Å.", "Formation energy: −0.830 eV per atom, from hcp Cd (space group P6_3/mmc), α-Ga (space group Cmce) and orthorhombic S₈ (space group Fddd).", "Magnetism: no moments.", "r²SCAN had relaxed the crystal to 22.84 Å³ per atom.", "Band gap (PBE0): 3.95 eV, direct, at Γ. On this structure r²SCAN's gap is 2.70 eV, and direct."]}, "run_times": {"this_calculation": ["r²SCAN single point, 4 runs (7 atoms): from 6 s (245 k-points) to 17 s (4×4×4 k-mesh, spin-polarised) on 4 vCPUs, summing to 40 s.", "r²SCAN relaxation (7 atoms, 4×4×4 k-mesh, 4 steps): 9 s on 4 vCPUs (Intel Xeon).", "PBE0 relaxation (7 atoms, 32 k-points, 4 steps): 32 s on 16 vCPUs (AMD EPYC).", "r²SCAN single point with band energies, 2 runs (7 atoms, 4×4×4 k-mesh): 9 s (bands at 18 k-points) and 24 s (bands at 80 k-points) on 4 vCPUs (AMD EPYC).", "PBE0 single point with band energies (7 atoms, 4×4×4 k-mesh, bands at 2 k-points): 18 s on 16 vCPUs (AMD EPYC).", "Together these used 19 vCPU-minutes."]}}